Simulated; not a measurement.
{"formula": "Ba3Cu4Si2", "space_group": "C2/m", "property": "plasma frequency and Fermi velocity", "method": {"name": "r²SCAN", "program": "The DFT code and BoltzTraP2 26.3.1", "known_error": "In our tests on 28 metals, its plasma frequencies missed the measured ones by 13% in the median and were mostly too high, most of all in the magnets Fe and FeSn, at 1.7 and 2.6 times the measured."}, "notes": ["BoltzTraP2 interpolated the bands from 2240 irreducible k-points. The sums over the Fermi surface are at 300 K, without spin–orbit coupling. The plasma frequency is Drude's, unscreened. All electrons are taken to have one mean free path λ, which isn't calculated. Correlations that make electrons heavier are left out."], "values": {"plasma_frequency_eV": 3.21, "rms_fermi_velocity_1e5_m_per_s": 4.79, "resistivity_times_mean_free_path_1e-16_ohm_m2": 24.6, "lowest_plasma_frequency_eV": 1.62, "highest_plasma_frequency_eV": 4.93, "resistivity_times_mean_free_path_along_best_axis_1e-16_ohm_m2": 11.2, "resistivity_times_mean_free_path_along_worst_axis_1e-16_ohm_m2": 71.0}, "structure": {"cell": {"a": 11.543, "b": 4.227, "c": 9.061, "beta": 99.73}, "sites": [["Ba", "2a", 0, 0, 0], ["Ba", "4i", 0.3888, 0, 0.612], ["Cu", "4i", 0.1277, 0, 0.6981], ["Cu", "4i", 0.2644, 0, 0.9374], ["Si", "4i", 0.3065, 0, 0.2083]], "relaxed_in": "r²SCAN", "starting_structure": "a calculated one from the Alexandria database"}, "ground_state": {"method": "r²SCAN", "program": "dft", "energy_above_hull_meV_per_atom": 47, "magnetic_order": "none"}, "notes_on_the_results": {"notes": ["The plasma frequency is 4.93 eV along b, 2.00 at 11° from the normal to the ab plane and 1.62 at 11° from a, with a root mean square of 3.21. On their own k-mesh, these sums have 0.42 states per eV and atom at the Fermi level.", "The resistivity times λ is 11.2 × 10⁻¹⁶ Ω m² along b, 54.4 at 15° from the normal to the ab plane and 71.0 at 15° from a, with a harmonic mean of 24.6."]}, "run_times": {"this_property": ["r²SCAN single point with band energies, 8 runs (9 atoms, 200 k-points): from 13 s (bands at 111 k-points) to 28 s (bands at 1,120 k-points) on 16 vCPUs (AMD EPYC), summing to 2.8 min.", "BoltzTraP2, band interpolation and Boltzmann transport, 4 runs (9 atoms, 5 bands): from 3 s (111 irreducible k-points) to 26 s (2,240 irreducible k-points) on 4 vCPUs (AMD EPYC), summing to 37 s.", "Together these used 47 vCPU-minutes."]}}